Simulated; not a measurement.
{"formula": "CsLaTiO4", "space_group": "P2_1/m", "property": "relaxed structure and formation energy", "method": {"name": "r²SCAN", "program": "dft", "known_error": "On oxides and halides in our tests, it missed measured formation enthalpies by 0.07 eV per atom and volumes by 1% on average. Its competing phases and elements may have used any of our builds. Put on one zero, their energies agreed within 0.13 meV per atom in nine of ten, but about one magnetic run in fifty ended in another state."}, "notes": ["A learned potential took the relaxation's first steps, and DFT finished it. No distortion of lower symmetry was looked for, except any that an order of spins or orbitals brings, so the crystal may be unstable against one.", "The hull is built from a list of measured and predicted phases of these elements, in the same method. Most of those were relaxed by a learned potential and then loosely by DFT, which in a few left the potential's cell as it was.", "In our tests the cohesive energies of 22 transition metals missed by 0.4 eV per atom on average, and a compound carries its elements' errors in proportion.", "A label such as O1 counts that element's sites, in the structure's order.", "The formation energy is relative to bcc Cs, double hcp La, ω-Ti (lower in r²SCAN than its usual form) and O₂ molecules.", "Our list of phases has no other structure of this formula, so none was compared.", "In a wide-gap oxide of Ti, V, Nb, Ta, Mo or W, the gap in r²SCAN is typically 0 to 15% below the measured edge of absorption, by our tests."], "values": {"formation_energy_eV_per_atom": -3.148, "energy_above_hull_meV_per_atom": 76, "cohesive_energy_eV_per_atom": 6.1, "band_gap_eV": 4.85, "gap_is_direct": false, "least_direct_gap_eV": 4.89, "density_g_per_cm3": 4.37, "volume_Å3_per_atom": 20.81, "magnetic_order": "none", "dimensions_of_bonding": 3, "is_polar": false, "nearest_neighbours_Å": {"Ti–O": 1.78, "La–O": 2.39, "Cs–O": 2.94}, "neighbours": {"Cs": "8 O at 2.94 to 3.61 Å", "La": "6 O at 2.39 to 2.56 Å [distorted LaO₆ trigonal prism; 2 more O at 3.41 Å]", "Ti": "4 O (1 at 1.78, 1 at 1.81 and 2 at 1.84 Å) [TiO₄ tetrahedron, angles 99 to 121°]", "O1": "1 Ti at 1.81 Å, 1 La at 2.43 Å and 3 Cs (1 at 3.14 and 2 at 3.28 Å)", "O2": "1 Ti at 1.78 Å, 1 La at 2.46 Å and 1 Cs at 2.94 Å", "O3": "1 Ti at 1.84 Å, 2 La at 2.39 and 2.56 Å and 2 Cs at 3.40 and 3.61 Å"}, "shortest_distances_of_other_pairs_Å": {"La–Ti": 3.17, "Cs–Ti": 3.83, "La–La": 3.93}, "lowest_mixture_of_other_formulas": [{"formula": "La2TiO5", "space_group": "Pnma", "share_of_atoms": 0.571, "formation_energy_eV_per_atom": -3.678, "structure_is_from": "the Materials Project"}, {"formula": "Cs2TiO3", "space_group": "Cmce", "share_of_atoms": 0.429, "formation_energy_eV_per_atom": -2.618, "structure_is_by_analogy": true}], "energy_above_that_mixture_meV_per_atom": 76}, "structure": {"cell": {"a": 6.195, "b": 6.121, "c": 8.073, "beta": 107.85}, "sites": [["Cs", "2e", 0.1973, 0.25, 0.4292], ["La", "2e", 0.2907, 0.25, 0.951], ["Ti", "2e", 0.7531, 0.25, 0.8429], ["O", "2e", 0.9408, 0.25, 0.7092], ["O", "2e", 0.9552, 0.25, 0.0537], ["O", "4f", 0.4441, 0.5221, 0.168]], "relaxed_in": "r²SCAN", "before_relaxation": {"source": "a calculated one from the Alexandria database", "space_group": "P2_1/m", "cell": {"a": 6.235, "b": 6.24, "c": 8.142, "beta": 107.42}, "sites": [["Cs", "2e", 0.1936, 0.25, 0.4262], ["La", "2e", 0.2964, 0.25, 0.9532], ["Ti", "2e", 0.7609, 0.25, 0.8464], ["O", "2e", 0.9508, 0.25, 0.7132], ["O", "2e", 0.9639, 0.25, 0.0554], ["O", "4f", 0.4376, 0.5246, 0.1635]]}}, "notes_on_the_results": {"notes": ["Through its 6 O, La shares edges with 2 La and 2 Ti, and corners with 2 Ti. Through its 4 O, Ti shares edges with 2 La, and corners with 2 La. That count leaves out Cs.", "No moments survive from a start with parallel spins.", "The band gap is indirect, from a point near k = (0.12, 0.19, 0.4) to Γ. The least direct gap lies at Γ. Here k is in the reciprocal axes of the conventional cell."]}, "run_times": {"relaxation_and_ground_state": ["The learned potential PET-MAD, first guess at the structure, which DFT may not use (14 atoms): 13 s on 4 vCPUs (Intel Xeon).", "r²SCAN single point, 2 runs (14 atoms): 13 s (36 k-points, spin-polarised) and 22 s (120 k-points) on 4 vCPUs.", "r²SCAN relaxation (14 atoms, 36 k-points, 5 steps): 5 s on 16 vCPUs (Intel Xeon).", "r²SCAN single point with band energies (14 atoms, 36 k-points, bands at 93 k-points): 12 s on 16 vCPUs (Intel Xeon).", "r²SCAN single point with band energies (14 atoms, 36 k-points, bands at 22 k-points): 11 s on 4 vCPUs (Intel Xeon).", "Together these used 8.5 vCPU-minutes."]}}